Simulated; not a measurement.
{"formula": "NbNiTeSe", "space_group": "Pmna", "property": "band gap", "method": {"name": "HSE06, without phonons or spin–orbit coupling, but for the values that name the coupling", "program": "dft", "known_error": "In our tests HSE06 closed several narrow gaps, of up to 0.3 eV, and an optical one of 0.75 eV. A zero can also be false where the real crystal has a lower symmetry."}, "notes": ["The calculation keeps the crystal's symmetry, so it could miss a gap that needs orbitals or charges to order, or atoms to pair."], "values": {"band_gap_eV": 0.0, "band_gap_with_spin_orbit_eV": 0.0}, "structure": {"cell": {"a": 7.826, "b": 6.899, "c": 6.231}, "sites": [["Ni", "4h", 0, 0.1234, 0.1449], ["Nb", "4e", 0.2973, 0, 0], ["Te", "4h", 0, 0.2406, 0.7522], ["Se", "4g", 0.25, 0.3009, 0.25]], "relaxed_in": "r²SCAN+rVV10", "starting_structure": "a calculated one, made by putting other elements into a structure from the Materials Project or the Crystallography Open Database and relaxing it with the learned potential PET-OMat"}, "ground_state": {"method": "r²SCAN+rVV10", "program": "dft", "energy_above_hull_meV_per_atom": 38, "band_gap_eV": 0.0, "band_gap_with_spin_orbit_eV": 0.0, "magnetic_order": "none"}, "notes_on_the_results": {"notes": ["When HSE06 is made self-consistent with spin–orbit coupling, there is still no gap."]}, "run_times": {"this_property": ["HSE06 single point with band energies (16 atoms, 54 k-points, bands at 11 k-points): 65 s on 16 vCPUs (AMD EPYC).", "HSE06 single point (16 atoms, 54 k-points): 47 s on 16 vCPUs (AMD EPYC).", "r²SCAN+SOC single point with band energies (16 atoms, 96 k-points, with a search for the band edges over many further k-points): 1.7 min on 16 vCPUs (AMD EPYC).", "HSE06+SOC single point with band energies (16 atoms, 54 k-points, bands at 3 k-points): 14 min on 8 vCPUs (AMD EPYC).", "r²SCAN single point (16 atoms, 36 k-points): 28 s on 4 vCPUs (Intel Xeon).", "r²SCAN single point (16 atoms, 256 k-points): 9 s on 16 vCPUs (AMD EPYC).", "r²SCAN single point with band energies (16 atoms, 150 k-points, bands at 142 k-points): 15 s on 16 vCPUs (AMD EPYC).", "Together these used 2.9 vCPU-hours."]}}